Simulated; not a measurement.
{"formula": "Tm2Co7B3", "space_group": "P6/mmm", "property": "electric field gradients and quadrupole couplings", "method": {"name": "r²SCAN", "program": "our DFT code", "known_error": "In our tests on 74 crystals, none a known magnet or with a U, 83 quadrupole couplings lay typically 10% from the measured ones, but small ones can be far off, and in four salts with nearly degenerate d orbitals Fe's Mössbauer splittings were mostly 1.6 to 3 times too large."}, "notes": ["The gradients are for atoms at rest. Vzz is the tensor's principal value of largest size. A coupling is the size of eQVzz/h, for the isotope's tabulated quadrupole moment Q (Stone, IAEA, INDC(NDS)-0833, 2021). A site's number counts its element's sites in the structure's order.", "The gradients are those of the magnetic state, whose order, uneven filling of the orbitals or slight distortion can give a site a gradient or an asymmetry that the structure's symmetry forbids. Where it makes a site's atoms differ, the largest is given. An NQR line leaves out the hyperfine field of that order, which would split it.", "In our tests on five metals of lanthanides with 4f in the core, each relaxed in both codes, our DFT code's and VASP's gradients at atoms other than the lanthanide and Pt differed by up to a quarter, and small ones and their asymmetries by more.", "Any hyperfine field from the 4f moments of Tm is left out.", "The remaining notes are on the crystal's structure and ground state.", "Tm is calculated as trivalent, with its 4f electrons held in the core, so their moment and levels are left out. Its PAW file is pslibrary's, regenerated with an added f projector that was set by agreement with VASP.", "r²SCAN puts the magnetic metals Cr, Fe and Co too low in energy beside many of their compounds, so one that has been made can seem unstable, most of all where that element is among its competing phases.", "r²SCAN can give a metal moments that are too large, or that the real one lacks, and can choose the wrong order."], "caution": "Some of these results are doubtful; see the notes after them.", "structure": {"cell": {"a": 4.981, "c": 12.573}, "sites": [["Tm", "1a", 0, 0, 0], ["Tm", "1b", 0, 0, 0.5], ["Tm", "2e", 0, 0, 0.2637], ["Co", "2c", "1/3", "2/3", 0], ["Co", "6i", 0.5, 0, 0.1531], ["Co", "6i", 0.5, 0, 0.3849], ["B", "2d", "1/3", "2/3", 0.5], ["B", "4h", "1/3", "2/3", 0.2705]], "relaxed_in": "r²SCAN", "starting_structure": "a calculated one from the Materials Project"}, "values": {"sites": {"Tm1": {"Vzz_1e21_V_per_m2": null}, "Tm2": {"Vzz_1e21_V_per_m2": null}, "Tm3": {"Vzz_1e21_V_per_m2": null}, "Co1": {"Vzz_1e21_V_per_m2": -4.97, "asymmetry": 0.0, "isotope": "59Co", "quadrupole_coupling_size_MHz": 50.5, "highest_NQR_line_MHz": 10.8}, "Co2": {"Vzz_1e21_V_per_m2": 1.12, "asymmetry": 0.16, "isotope": "59Co", "quadrupole_coupling_size_MHz": 11.3, "highest_NQR_line_MHz": 2.42}, "Co3": {"Vzz_1e21_V_per_m2": 3.25, "asymmetry": 0.71, "isotope": "59Co", "quadrupole_coupling_size_MHz": 33.0, "highest_NQR_line_MHz": 6.7}, "B1": {"Vzz_1e21_V_per_m2": -0.15, "asymmetry": 0.0, "Vzz_axis": "along c", "isotope": "11B", "quadrupole_coupling_size_MHz": 0.144, "highest_NQR_line_MHz": 0.072}, "B2": {"Vzz_1e21_V_per_m2": -0.35, "asymmetry": 0.0, "Vzz_axis": "along c", "isotope": "11B", "quadrupole_coupling_size_MHz": 0.343, "highest_NQR_line_MHz": 0.172}}}, "ground_state": {"method": "r²SCAN", "program": "our DFT code", "energy_above_hull_meV_per_atom": 23, "magnetic_order_without_4f_moments": "ferromagnetic", "kind_of_order_is_decided_in_this_method": false}, "notes_on_the_results": {"notes": ["In 10²¹ V/m², Vzz comes out as +11.5 (asymmetry 0.00) at Tm1, +28.3 (asymmetry 0.00) at Tm2 and +18.7 (asymmetry 0.00) at Tm3. That isn't given as a value, since the 4f electrons are frozen as a round shell, which leaves out their own gradient.", "By Löwdin's projections, B1's p orbital along the axis of Vzz holds 0.91 electrons, and the two across it 0.93 each on average; B2's p orbital along the axis of Vzz holds 0.97 electrons, and the two across it 0.92 each on average. These counts move charge from anions to cations, so they compare only between sites with like neighbours, and to about 0.03 electron. In our tests an imbalance of under 0.2 electron followed the gradient poorly.", "At Co1, Co2 and Co3, a coarser mesh of k-points may change the gradient by up to a quarter, or by 0.04 × 10²¹ V/m² where it is small.", "The remaining notes are on the crystal's structure and ground state.", "The magnetic order is undecided, since the lowest states are too close to rank with confidence."]}, "run_times": {"this_property": ["Our DFT code, r²SCAN single point with electric field gradients, 2 runs (24 atoms, spin-polarised): 61 s (400 k-points) and 73 s (845 k-points) on 16 vCPUs (AMD EPYC).", "Our DFT code, r²SCAN single point (24 atoms, 400 k-points, spin-polarised): 55 s on 16 vCPUs (AMD EPYC).", "Together these used 50 vCPU-minutes."]}}